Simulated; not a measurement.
{"formula": "C32H40Cl4N2Pd", "space_group": "P-1", "property": "band gap", "method": {"name": "HSE06, without phonons or spin–orbit coupling, but for the values that name the coupling", "program": "dft", "known_error": ""}, "notes": ["If this gap lies between the filled and the empty d levels of Pd, excitations within that shell can absorb light far below it.", "Coordinates of k are in the reciprocal axes of the conventional cell."], "values": {"band_gap_eV": 3.55, "gap_type": "indirect, but nearly direct", "valence_top_at": "Γ", "conduction_bottom_at": "zone-boundary point k = (0.5, 0.5, 0)", "least_direct_gap_eV": 3.56, "least_direct_gap_at": "zone-boundary point k = (0.5, 0.5, 0)", "band_gap_with_spin_orbit_eV": 3.49}, "structure": {"cell": {"a": 8.571, "b": 9.723, "c": 11.038, "alpha": 64.19, "beta": 82.35, "gamma": 65.24}, "sites": [["N", "2i", 0.2993, 0.3351, 0.9168], ["H", "2i", 0.0359, 0.878, 0.6322], ["H", "2i", 0.0464, 0.39, 0.9787], ["H", "2i", 0.064, 0.5118, 0.8051], ["H", "2i", 0.0772, 0.125, 0.1498], ["H", "2i", 0.0982, 0.2982, 0.8624], ["H", "2i", 0.0977, 0.5795, 0.3847], ["H", "2i", 0.1187, 0.1622, 0.5163], ["H", "2i", 0.177, 0.8168, 0.3136], ["H", "2i", 0.1961, 0.3447, 0.613], ["H", "2i", 0.2579, 0.4776, 0.0265], ["H", "2i", 0.2722, 0.583, 0.8506], ["H", "2i", 0.3377, 0.0841, 0.0168], ["H", "2i", 0.3693, 0.8174, 0.4625], ["H", "2i", 0.3867, 0.2057, 0.4448], ["H", "2i", 0.388, 0.1967, 0.8013], ["H", "2i", 0.4628, 0.4252, 0.955], ["H", "2i", 0.481, 0.5765, 0.6847], ["H", "2i", 0.4651, 0.7282, 0.1743], ["H", "2i", 0.5028, 0.206, 0.2265], ["H", "2i", 0.5071, 0.1304, 0.0464], ["Pd", "1a", 0, 0, 0], ["C", "2i", 0.0802, 0.1438, 0.3361], ["C", "2i", 0.113, 0.3881, 0.8883], ["C", "2i", 0.1439, 0.1461, 0.2129], ["C", "2i", 0.167, 0.1662, 0.4194], ["C", "2i", 0.1764, 0.5807, 0.453], ["C", "2i", 0.2232, 0.7145, 0.4121], ["C", "2i", 0.2323, 0.4496, 0.5797], ["C", "2i", 0.2949, 0.1715, 0.1714], ["C", "2i", 0.3181, 0.1902, 0.3792], ["C", "2i", 0.3305, 0.7142, 0.4962], ["C", "2i", 0.3251, 0.4647, 0.9389], ["C", "2i", 0.3387, 0.4493, 0.6654], ["C", "2i", 0.3679, 0.168, 0.0411], ["C", "2i", 0.3823, 0.1922, 0.2563], ["C", "2i", 0.3904, 0.581, 0.6217], ["C", "2i", 0.4017, 0.3042, 0.7996], ["Cl", "2i", 0.1639, 0.0461, 0.8124], ["Cl", "2i", 0.2054, 0.7282, 0.0945]], "relaxed_in": "r²SCAN+rVV10", "starting_structure": "a measured one from the Crystallography Open Database"}, "ground_state": {"method": "r²SCAN+rVV10", "program": "dft", "energy_above_hull_meV_per_atom": 140, "band_gap_eV": 2.23, "magnetic_order": "none"}, "notes_on_the_results": {"notes": ["The gap with spin–orbit coupling is HSE06's, less the 0.06 eV that the coupling takes from the gap in r²SCAN on this structure."]}, "run_times": {"this_property": ["HSE06 single point with band energies (79 atoms, 12 k-points, bands at 6 k-points): 80 s on 32 vCPUs (Intel Xeon).", "r²SCAN single point, 2 runs (79 atoms): 11 s (18 k-points) and 25 s (60 k-points) on 16 vCPUs (AMD EPYC).", "r²SCAN single point with band energies, 2 runs (79 atoms, 18 k-points): 24 s (bands at 44 k-points) and 35 s (bands at 69 k-points) on 16 vCPUs (AMD EPYC).", "r²SCAN+SOC single point with band energies (79 atoms, 18 k-points, with a search for the band edges over many further k-points): 31 s on 16 vCPUs (AMD EPYC).", "Together these used 76 vCPU-minutes.", "Of these, the runs added for a study of the band edges with spin–orbit coupling (methods run: r²SCAN, r²SCAN+SOC) used 34 vCPU-minutes.", "A calculation may also rest on runs that weren't added for it."]}}